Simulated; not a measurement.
{"formula": "Ba2PdInO6", "space_group": "Fm-3m", "property": "optical response and colour of a metal", "method": {"name": "r²SCAN", "program": "dft", "known_error": "In our tests on 21 metals, its reflectance near 633 nm missed the measured one by 4 percentage points in the median, but by 19 to 28 in copper, TiN and AuAl₂, and in an earlier test by 38 in VN."}, "notes": ["The spectrum is that of independent particles, without local fields or spin–orbit coupling. The free electrons' damping isn't calculated, but taken as 0.1 eV. The transitions between bands are smeared by 0.1 eV, and their lifetimes, which would smooth peaks and dips, are left out.", "A reflectance is a flat surface's at normal incidence, and the colour is that of its mirror reflection in daylight. They and ε are means over polarisations. The film is free-standing and has that mean ε, and the sunlight is AM1.5G. The sphere is far smaller than the wavelength, and a value for a range is a mean over photon energy.", "These are the figures of the magnetic order that is given, and can change much with that order. The plasma energy and colour can be far off if the moments are false.", "The lowest plasmon is taken as the first energy at which ε₁ rises through zero with an ε₂ under 2, or under 5 if that zero is sharp. The strongest peak of energy loss can lie far higher. Over 8 eV ε₁ often grazes zero, so the plasmon can be many eV wide, and another zero could have counted. Its energy hasn't been tested against measurement.", "The remaining notes are on the crystal's structure and ground state.", "Without a U, r²SCAN can turn an insulating oxide or halide with moments into a metal.", "r²SCAN can give a metal moments that are too large, or that the real one lacks, and can choose the wrong order."], "caution": "The crystal's structure or ground state is in some doubt; see the notes after the results.", "values": {"unscreened_plasma_energy_of_free_electrons_eV": 1.33, "lowest_plasmon_eV": 23.6, "interband_onset_eV": null, "reflectance_percent": {"450 nm": 33, "550 nm": 29, "633 nm": 27, "650 nm": 26}, "permittivity_at_633_nm": {"ε1": 8.6, "ε2": 3.7}, "interband_ε2": {"0.5 eV": 2.1, "0.75 eV": 1.4, "1 eV": 2.1, "1.25 eV": 3.0, "1.5 eV": 1.2, "2 eV": 3.9, "3 eV": 5.3, "5 eV": 2.4}, "colour_CIELAB": {"L*": 61, "a*": -2, "b*": -4, "C*": 4}, "sunlight_absorbed_by_an_opaque_piece_percent": 75, "daylight_through_a_10_nm_film_percent": 55, "absorption_of_a_small_sphere_in_water_um2_per_um3": {"400 to 700 nm": 13, "700 to 1350 nm": 3.0}, "mean_interband_ε2_from_800_to_2500_nm": 1.9}, "structure": {"cell": {"a": 8.227}, "sites": [["Ba", "8c", 0.25, 0.25, 0.25], ["Pd", "4a", 0, 0, 0], ["In", "4b", 0.5, 0.5, 0.5], ["O", "24e", 0.2414, 0, 0]], "relaxed_in": "r²SCAN", "starting_structure": "a calculated one from the Alexandria database"}, "ground_state": {"method": "r²SCAN", "program": "dft", "energy_above_hull_meV_per_atom": 73, "magnetic_order": "ferromagnetic"}, "notes_on_the_results": {"notes": ["The mean ε₁ first rises through zero at 0.63 eV, but with an ε₂ of 2.1 that is too damped to count as a plasmon. With such a loss a zero counts only if its width is under a fifth of its energy, and this one's width is 0.14 eV, which depends on the assumed damping. The lowest zero that is sharp, or has little loss, is the plasmon at 23.60 eV.", "Up to 8 eV, the mean ε₂ of the transitions between bands has local peaks of 3.0 at 1.2 eV, 8.6 at 2.6 eV and 7.1 at 4.1 eV. It is already over 1 at 0.3 eV, the lowest energy that is looked at, so no onset is given. A clear window, in which it stays under 1 just above the plasmon, is looked for only where the plasmon lies under 5 eV.", "Between 0.5 and 5 eV, a small sphere of it in water absorbs with its most prominent peak at 4.64 eV, where its cross-section for each volume is 70 μm² per μm³ and ε is 0.00 + 3.8i. The sphere's plasmon needs ε₁ near −3.5 and a small ε₂.", "The remaining notes are on the crystal's structure and ground state.", "The Pd ions lie on a symmetry axis and, by a rough count from the net moment, may have their d level partly filled. Uniform strains that split it led to no clearly lower state, but no run started from a Jahn–Teller distortion that alternates from ion to ion. So r²SCAN could have missed a gap that needs such a distortion, or an order of the orbitals or charges."]}, "run_times": {"this_property": ["r²SCAN single point with independent-particle optics (10 atoms, 1,024 k-points, 103 bands, k·p interpolation between the k-points, spin-polarised): 45 s on 4 vCPUs (AMD EPYC)."]}}